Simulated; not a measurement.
{"formula": "Cs3Y2(NH2)9", "space_group": "R-3c", "property": "band gap", "method": {"name": "HSE06, without phonons or spin–orbit coupling, but for the values that name the coupling", "program": "dft"}, "values": {"band_gap_eV": 4.15, "gap_type": "direct", "valence_top_at": "Γ", "conduction_bottom_at": "Γ", "least_direct_gap_eV": 4.15, "band_gap_with_spin_orbit_eV": 4.15}, "structure": {"cell": {"a": 12.232, "c": 18.064}, "sites": [["Cs", "18e", 0.3586, 0, 0.25], ["Y", "12c", 0, 0, 0.1537], ["N", "18e", 0.8564, 0, 0.25], ["N", "36f", 0.0068, 0.163, 0.4152], ["H", "36f", -0.0051, 0.2388, 0.4088], ["H", "36f", 0.0495, 0.1748, 0.4653], ["H", "36f", 0.0732, 0.2319, 0.7604]], "relaxed_in": "r²SCAN", "starting_structure": "a calculated one from the Materials Project"}, "ground_state": {"method": "r²SCAN", "program": "dft", "energy_above_hull_meV_per_atom": 0, "band_gap_eV": 3.35, "magnetic_order": "none"}, "notes_on_the_results": {"notes": ["Spin–orbit coupling doesn't change the gap in r²SCAN on this structure, and so is taken not to change HSE06's."], "on_the_method": {"known_error": "In our tests on crystals other than halides to which it gave 4 to 6 eV, HSE06 missed 14 measured band gaps by 0.4 eV on average, nearly always too narrow, and 28 edges of absorption by as much, either way."}}, "run_times": {"this_property": ["HSE06 single point with band energies (64 atoms, 9 k-points, bands at 3 k-points): 44 s on 16 vCPUs (AMD EPYC).", "r²SCAN+SOC single point with band energies (64 atoms, 3×3×3 k-mesh, with a search for the band edges over many further k-points): 39 s on 16 vCPUs (AMD EPYC).", "Together these used 22 vCPU-minutes.", "Of these, the runs added for a study of the band edges with spin–orbit coupling (methods run: r²SCAN+SOC) used 10 vCPU-minutes.", "A calculation may also rest on runs that weren't added for it."]}}